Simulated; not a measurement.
{"formula": "Bi2Cu2ScO4S2", "space_group": "I4/mmm", "property": "orbital make-up of the electronic states", "method": {"name": "r²SCAN+rVV10, with Löwdin's projections of the states", "program": "our DFT code", "known_error": "In our tests on 61 crystals, our DFT code and VASP agreed within 0.05 eV on a centre and 1 point on a share nine times in ten, but another choice of orbitals often changes a share by 10 to 60% of itself, and typically moves a centre by 0.1 eV, or by 0.3 for an early metal's d and 0.7 for a metal's p."}, "notes": ["Our DFT code projects the states on free atoms' orbitals, made orthogonal by Löwdin's method, and our own script averages over energy, so counts and shares are approximate.", "A shell's centre is the mean energy of the middle 80% of its filled states, over all its element's atoms, and its marks are the means around their 10% and 90% points. Its count includes its share of the bonds, so a formally empty shell has one too.", "What a shell has below the lowest energy that is counted, as in the 2s bands of N, O and F, is left out, so its count can be short.", "Energies are from the Fermi level, and states are counted down to −12 eV, or −17 for Bi 6s. A shell may have gaps between its marks, so its centre is a mean and needn't be a level. Weight in a distant band can pull a mark far out, and the centre too.", "Densities of states are of both spins, and are converged to about 5%, except beside narrow peaks and in dips. Those at the Fermi level are averaged over about 0.1 eV, so beside a steep edge they take in its tail.", "The rest of the states lies in shells that aren't named, such as most elements' outer s, or in no orbital, as between the atoms. Most metals' empty p shells aren't projected on, so their neighbours' counts and shares take in part of that weight.", "The d shell of Sc is wide enough to take in part of the neighbours' states, so its weight in the filled states and at the Fermi level can be too high.", "These states are calculated without spin–orbit coupling, which would split Bi 6p.", "The remaining notes are on the crystal's structure and ground state.", "r²SCAN binds monovalent Cu in oxides too weakly against divalent Cu and the metal, by about 0.1 eV for each Cu atom in our test against measurement. So it makes Cu₂O unstable against CuO and Cu, though the real one is stable."], "structure": {"cell": {"a": 3.742, "c": 23.57}, "sites": [["Bi", "4e", 0, 0, 0.397], ["Cu", "4d", 0, 0.5, 0.25], ["Sc", "2a", 0, 0, 0], ["O", "8g", 0, 0.5, 0.0539], ["S", "4e", 0, 0, 0.1913]], "relaxed_in": "r²SCAN+rVV10", "starting_structure": "a calculated one from the Alexandria database"}, "values": {"filled_shells": {"Bi 6s": {"electrons_per_atom": 1.7, "centre_eV": -9.17, "lower_mark_eV": -11.0, "upper_mark_eV": -2.4}, "Bi 6p": {"electrons_per_atom": 1.5, "centre_eV": -4.51, "lower_mark_eV": -6.1, "upper_mark_eV": -2.0}, "Cu 3d": {"electrons_per_atom": 9.6, "centre_eV": -2.5, "lower_mark_eV": -4.3, "upper_mark_eV": -0.8}, "Sc 3d": {"electrons_per_atom": 1.1, "centre_eV": -3.87, "lower_mark_eV": -5.9, "upper_mark_eV": -2.0}, "O 2p": {"electrons_per_atom": 5.0, "centre_eV": -3.59, "lower_mark_eV": -6.3, "upper_mark_eV": -1.8}, "S 3p": {"electrons_per_atom": 4.9, "centre_eV": -3.58, "lower_mark_eV": -5.9, "upper_mark_eV": -0.5}}, "states_at_the_fermi_level_per_eV_per_atom": 0.22, "mean_states_per_eV_per_atom_in_ranges_from_the_fermi_level": {"−1.5 to 0 eV": 0.46, "−0.3 to 0 eV": 0.28, "0 to 0.3 eV": 0.28, "0 to 1.5 eV": 0.061}, "shares_at_the_fermi_level_percent": {"S 3p": 50, "Cu 3d": 39, "O 2p": 4, "Bi 6s": 2, "Bi 6p": 1, "the rest": 3}, "states_at_the_fermi_level_per_eV_per_atom_of_its_element": {"Bi 6s": 0.027, "Bi 6p": 0.018, "Cu 3d": 0.48, "Sc 3d": 0.007, "O 2p": 0.025, "S 3p": 0.62}}, "ground_state": {"method": "r²SCAN+rVV10", "program": "our DFT code", "energy_above_hull_meV_per_atom": 39, "magnetic_order": "none"}, "notes_on_the_results": {"notes": ["Within 1.5 eV of the Fermi level the density of states, per eV and atom and averaged over about 0.1 eV, is highest (0.60) at −0.50 eV. Unaveraged, it is under 0.002, as in a gap or a very light band, from about +0.34 to +1.59 eV.", "The remaining notes are on the crystal's structure and ground state.", "The ground state's Fermi level lies about 0.3 eV below a gap of about 1.2 eV, with 1 hole between them for every 11 atoms."]}, "run_times": {"this_property": ["Our DFT code, r²SCAN+rVV10 single point with density of states (11 atoms, 10×10×10 k-mesh, 18×18×18 k-mesh for the density of states): 42 s on 16 vCPUs (AMD EPYC)."]}}